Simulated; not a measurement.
{"formula": "Ca3N2", "space_group": "R-3c", "property": "point defect", "of": {"defect": "N vacancy"}, "method": {"name": "DD-RSH-CAM supercell at one k-point, with the atoms held where r²SCAN left them after a search in PBEsol, and corrected for its size", "program": "VASP 6.6.1, with our DFT code for the band gap and the permittivities, and pydefect 0.10.1 for the correction", "known_error": "Seven anion vacancies' levels were 0.2 eV from measured ones on average."}, "notes": ["Charges from +3 to +1 were calculated, in a supercell of 60 atoms whose images lie 10.9 Å apart. There, at one mean-value k-point, away from Γ, VASP relaxed five defect structures with PBEsol, and then, with r²SCAN, the best at each charge that the defect held. A relaxation stops, often at its first step in the second functional, once it is predicted to gain under 4 meV more in the first or 8 meV in the second, and that gain is counted. One that runs out of steps may have up to 50 meV left. The size correction (after Kumagai and Oba) uses a static permittivity of 13 to 20 by axis.", "A shallow level's depth isn't the hybrid's own, since the model takes its mass and permittivity from the study in r²SCAN.", "The remaining notes are on the crystal's structure and ground state.", "A real form can lie above another if it is made at high pressure or temperature. DFT can also misrank two forms, as r²SCAN puts rutile above anatase, and hcp Co above bcc.", "The gap in r²SCAN is typically 20 to 30% too narrow, by our tests."], "caution": "Some of these results are doubtful; see the notes after them.", "values": {"host_band_gap_eV": 2.02, "stable_charges": [2, 1, 0], "further_charges_may_be_stable": true, "transition_levels": [{"charges": "+2/+1", "above_valence_band_eV": 1.0, "below_conduction_band_eV": 1.02}, {"charges": "+1/0", "above_valence_band_eV": 2.0, "below_conduction_band_eV": 0.02, "kind": "shallow donor"}]}, "structure": {"cell": {"a": 6.162, "c": 16.507}, "sites": [["Ca", "18e", 0.2991, 0, 0.25], ["N", "12c", 0, 0, 0.1461]], "relaxed_in": "r²SCAN", "starting_structure": "a calculated one from the Materials Project"}, "ground_state": {"method": "r²SCAN", "program": "our DFT code", "energy_above_hull_meV_per_atom": 17, "magnetic_order": "none"}, "notes_on_the_results": {"notes": ["VASP then ran DD-RSH-CAM on two of the defect's structures and on the perfect cell, with the atoms held. Those are the states that were stable in r²SCAN or might become so, and the hybrid hasn't tested any other charge. The valence-band top is the perfect cell's highest level, moved by r²SCAN's step from its k-point to the true top, and the gap of 2.0 eV is DD-RSH-CAM's by our DFT code. DD-RSH-CAM's share of exact exchange falls from 100% at short range to 17% at long range, which is the inverse of the crystal's electronic permittivity, and is half way between at 0.4 Å.", "As the Fermi level rises through the gap, the defect's charge goes from +2 to +1, then 0. (+2/+1) lies 1.00 eV above the valence-band top and 1.02 eV below the conduction-band bottom. (+1/0) is shallow: no supercell had that charge, and a hydrogen-like model with a calculated band mass of 0.3 free-electron masses binds it by roughly 0.018 eV. No negative state was found to be stable in the gap.", "Counting from the valence-band top, the study from r²SCAN's energies, in HSE06's gap of 1.7 eV, has (+2/+1) at 0.95 eV; (+1/0) shallow, about 0.018 eV from the conduction-band bottom by a hydrogen-like model. That puts (+2/+1) 0.76 eV below HSE06's conduction-band bottom.", "At a charge of +2, with one unpaired electron, its 6 nearest Ca (at first 2.40 to 2.52 Å away) move about 0.15 Å outwards. At a charge of +1, its 6 nearest Ca (at first 2.40 to 2.52 Å away) move about 0.15 Å outwards.", "No run was made at a charge of 0, so a deeper state there isn't ruled out. No run was made at a negative charge, since the search stops where PBEsol shows no level of the defect's own for more electrons, so such a state isn't ruled out.", "The remaining notes are on the crystal's structure and ground state.", "The crystal lies 17 meV per atom above another structure of this formula, one from the Materials Project in space group Ia-3."]}, "run_times": {"this_property": ["Our DFT code, r²SCAN DFPT permittivity and Born charges with their ground state (10 atoms, 5×5×5 k-mesh, further k-points of its own for the field's response): 15 s on 16 vCPUs (AMD EPYC).", "Our DFT code, RPA@r²SCAN dielectric matrix at one q-point with its ground state (10 atoms, 4 k-points, 755 empty bands, 150 eV screening cutoff): 8 s on 16 vCPUs (AMD EPYC).", "Our DFT code, DD-RSH-CAM single point (10 atoms, 108 k-points): 38 s on 16 vCPUs (Intel Xeon).", "Our DFT code, DD-RSH-CAM's screened stand-in single point with band energies (10 atoms, 108 k-points, bands at 1 k-point): 52 s on 16 vCPUs (Intel Xeon).", "Our DFT code, r²SCAN single point (10 atoms, 4×4×4 k-mesh): 5 s on 4 vCPUs (Intel Xeon 6975P-C).", "Our DFT code, HSE06 single point with band energies (10 atoms, 108 k-points, bands at 1 k-point): 48 s on 16 vCPUs (Intel Xeon).", "Our DFT code, r²SCAN single point with band energies (10 atoms, 100 k-points, bands at 4 k-points): 6 s on 4 vCPUs (Intel Xeon).", "Our DFT code, r²SCAN DFPT Γ-point phonons, permittivity and Born charges with their ground state (10 atoms, 5×5×5 k-mesh, further k-points of its own for the field's response): 27 s on 16 vCPUs (AMD EPYC).", "pydefect, finite-size charge corrections, 10 runs: 2 s each on 4 vCPUs, summing to 20 s.", "Its runs, timed or not, include those on the perfect crystal, and the semilocal search for the defect's structures."]}}